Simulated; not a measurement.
{"formula": "SrNi2Zn", "space_group": "R3m", "property": "Bader charges", "method": {"name": "r²SCAN, with Bader's analysis of the density", "program": "our DFT code", "known_error": "In our tests on over 100 crystals, our DFT code's and VASP's mean charges of an element differed by 0.01 e in the median, and by about 0.3 e at most, in perchlorates, where our DFT code's match a calculation with all the electrons."}, "notes": ["A Bader charge is not an oxidation state: in a salt it's usually smaller, and in an alloy it also counts how the atoms share the space.", "Our own script averages the atoms' charges, and gives any maximum of the density on a bond between two like atoms of a non-metal or metalloid to those atoms.", "Electrons between the atoms, as in an electride, count as an atom's unless the density has a maximum there."], "caution": "The crystal's structure or ground state is in some doubt; see the notes after the results.", "structure": {"cell": {"a": 4.111, "c": 15.828}, "sites": [["Sr", "3a", 0, 0, 0], ["Ni", "3a", 0, 0, 0.1875], ["Ni", "3a", 0, 0, 0.504], ["Zn", "3a", 0, 0, 0.8124]], "relaxed_in": "r²SCAN", "starting_structure": "a calculated one from the Alexandria database"}, "values": {"mean_charges_e": {"Sr": 1.34, "Ni": -0.56, "Zn": -0.22}, "mean_basin_volumes_Å3": {"Sr": 21.0, "Ni": 19.1, "Zn": 18.0}}, "ground_state": {"method": "r²SCAN", "program": "our DFT code", "energy_above_hull_meV_per_atom": 36, "magnetic_order": "none", "kind_of_order_is_decided_in_this_method": false}, "notes_on_the_results": {"notes": ["The remaining notes are on the crystal's structure and ground state.", "The crystal lies 36 meV per atom above another structure of this formula, one from OQMD in space group R-3m.", "The magnetic order is undecided, since the lowest states are too close to rank with confidence."]}, "run_times": {"this_property": ["Our DFT code, r²SCAN single point with Bader charges (4 atoms, 3,456 k-points): 34 s on 4 vCPUs (AMD EPYC)."]}}